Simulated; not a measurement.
{"formula": "Nb3MoMn2", "space_group": "P4/mmm", "property": "orbital make-up of the electronic states", "method": {"name": "r²SCAN, with Löwdin's projections of the states", "program": "our DFT code", "known_error": "In our tests on 61 crystals, our DFT code and VASP agreed within 0.05 eV on a centre and 1 point on a share nine times in ten, but another choice of orbitals often changes a share by 10 to 60% of itself, and typically moves a centre by 0.1 eV, or by 0.3 for an early metal's d and 0.7 for a metal's p."}, "notes": ["Our DFT code projects the states on free atoms' orbitals, made orthogonal by Löwdin's method, and our own script averages over energy, so counts and shares are approximate.", "A shell's centre is the mean energy of the middle 80% of its filled states, over all its element's atoms, and its marks are the means around their 10% and 90% points. Its count includes its share of the bonds, so a formally empty shell has one too.", "Energies are from the Fermi level, and states are counted down to −12 eV, or −17 for Nb 4d and Mo 4d. A shell may have gaps between its marks, so its centre is a mean and needn't be a level. Weight in a distant band can pull a mark far out, and the centre too.", "Densities of states are of both spins, and are converged to about 5%, except beside narrow peaks and in dips. Those at the Fermi level are averaged over about 0.1 eV, so beside a steep edge they take in its tail.", "The rest of the states lies in shells that aren't named, such as most elements' outer s, or in no orbital, as between the atoms. Most metals' empty p shells aren't projected on, so their neighbours' counts and shares take in part of that weight.", "The remaining notes are on the crystal's structure and ground state.", "r²SCAN can give a metal moments that are too large, or that the real one lacks, and can choose the wrong order."], "structure": {"cell": {"a": 3.185, "c": 9.373}, "sites": [["Nb", "1a", 0, 0, 0], ["Nb", "2g", 0, 0, 0.3325], ["Mo", "1d", 0.5, 0.5, 0.5], ["Mn", "2h", 0.5, 0.5, 0.16]], "relaxed_in": "r²SCAN", "starting_structure": "a calculated one from the Alexandria database"}, "values": {"filled_shells": {"Nb 4d": {"electrons_per_atom": 4.3, "centre_eV": -2.31, "lower_mark_eV": -4.0, "upper_mark_eV": -0.6}, "Mo 4d": {"electrons_per_atom": 5.3, "centre_eV": -2.24, "lower_mark_eV": -4.0, "upper_mark_eV": -0.7}, "Mn 3d": {"electrons_per_atom": 5.7, "centre_eV": -2.16, "lower_mark_eV": -3.5, "upper_mark_eV": -0.6}}, "states_at_the_fermi_level_per_eV_per_atom": 0.57, "mean_states_per_eV_per_atom_in_ranges_from_the_fermi_level": {"−1.5 to 0 eV": 1.08, "−0.3 to 0 eV": 0.75, "0 to 0.3 eV": 0.55, "0 to 1.5 eV": 0.79}, "shares_at_the_fermi_level_percent": {"Nb 4d": 42, "Mn 3d": 33, "Mo 4d": 11, "the rest": 15}, "states_at_the_fermi_level_per_eV_per_atom_of_its_element": {"Nb 4d": 0.47, "Mo 4d": 0.36, "Mn 3d": 0.55}}, "ground_state": {"method": "r²SCAN", "program": "our DFT code", "energy_above_hull_meV_per_atom": 82, "magnetic_order": "antiferromagnetic"}, "notes_on_the_results": {"notes": ["Within 1.5 eV of the Fermi level the density of states, per eV and atom and averaged over about 0.1 eV, is highest (1.34) at −0.55 eV. Within 1.5 eV of the Fermi level it is lowest (0.55) at +0.15 eV."]}, "run_times": {"this_property": ["Our DFT code, r²SCAN single point with density of states (12 atoms, 363 k-points, 1,764-point k-mesh for the density of states, spin-polarised): 42 s on 16 vCPUs (AMD EPYC)."]}}